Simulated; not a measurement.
{"formula": "BaAu2GaSn", "space_group": "I-4m2", "property": "Bader charges", "method": {"name": "r²SCAN, with Bader's analysis of the density", "program": "our DFT code", "known_error": "In our tests on over 100 crystals, our DFT code's and VASP's mean charges of an element differed by 0.01 e in the median, and by about 0.3 e at most, in perchlorates, where our DFT code's match a calculation with all the electrons."}, "notes": ["A Bader charge is not an oxidation state: in a salt it's usually smaller, and in an alloy it also counts how the atoms share the space.", "Our own script averages the atoms' charges, and gives any maximum of the density on a bond between two like atoms of a non-metal or metalloid to those atoms.", "Electrons between the atoms, as in an electride, count as an atom's unless the density has a maximum there.", "The values leave out spin–orbit coupling."], "caution": "The crystal's structure or ground state is in some doubt; see the notes after the results.", "structure": {"cell": {"a": 4.68, "c": 11.361}, "sites": [["Ba", "2a", 0, 0, 0], ["Au", "4e", 0, 0, 0.3748], ["Ga", "2c", 0, 0.5, 0.25], ["Sn", "2d", 0, 0.5, 0.75]], "relaxed_in": "r²SCAN", "starting_structure": "a calculated one from the Alexandria database"}, "values": {"mean_charges_e": {"Ba": 1.34, "Au": -1.0, "Ga": 0.29, "Sn": 0.37}, "mean_basin_volumes_Å3": {"Ba": 26.6, "Au": 28.0, "Ga": 18.8, "Sn": 23.0}}, "ground_state": {"method": "r²SCAN", "program": "our DFT code", "energy_above_hull_meV_per_atom": 43, "magnetic_order": "none"}, "notes_on_the_results": {"notes": ["The remaining notes are on the crystal's structure and ground state.", "Another structure of this formula, one from OQMD in space group P4/nmm, lies 41 meV per atom below the crystal."]}, "run_times": {"this_property": ["Our DFT code, r²SCAN single point with Bader charges (5 atoms, 864 k-points): 41 s on 4 vCPUs (Intel Xeon)."]}}